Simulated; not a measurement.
{"formula": "Mg(IO3)2·4H2O", "space_group": "P2_1/c", "property": "band gap", "method": {"name": "HSE06, without phonons or spin–orbit coupling, but for the values that name the coupling", "program": "dft", "known_error": "In our tests on crystals of molecules or rare-gas atoms, HSE06's gap was 2 to 4.6 eV narrower than our G₀W₀'s and 3.8 narrower than one measured band gap, though 0.3 above one edge of absorption."}, "notes": ["The change that spin–orbit coupling makes to the gap is from HSE06 made self-consistent with it.", "Coordinates of k are in the reciprocal axes of the conventional cell."], "values": {"band_gap_eV": 5.69, "gap_type": "indirect", "valence_top_at": "Γ", "conduction_bottom_at": "zone-boundary point k = (0.5, 0, 0)", "least_direct_gap_eV": 5.77, "least_direct_gap_at": "Γ", "band_gap_with_spin_orbit_eV": 5.61, "least_direct_gap_with_spin_orbit_eV": 5.69}, "structure": {"cell": {"a": 8.262, "b": 6.383, "c": 8.411, "beta": 100.2}, "sites": [["Mg", "2a", 0, 0, 0], ["H", "4e", 0.0089, 0.1176, 0.3132], ["H", "4e", 0.1572, -0.0043, 0.7585], ["H", "4e", 0.2662, 0.6182, 0.7255], ["H", "4e", 0.2765, 0.7261, 0.5567], ["I", "4e", 0.3413, 0.1842, 0.5346], ["O", "4e", 0.064, 0.5795, 0.2881], ["O", "4e", 0.1193, 0.2162, 0.485], ["O", "4e", 0.2343, 0.6039, 0.6081], ["O", "4e", 0.3432, 0.5748, 0.9412], ["O", "4e", 0.3542, 0.1086, 0.7438]], "relaxed_in": "r²SCAN+rVV10", "starting_structure": "a calculated one from the Materials Project"}, "ground_state": {"method": "r²SCAN+rVV10", "program": "dft", "energy_above_hull_meV_per_atom": 1, "band_gap_eV": 4.66, "band_gap_with_spin_orbit_eV": 4.58, "magnetic_order": "none"}, "run_times": {"this_property": ["HSE06 single point with band energies (42 atoms, 18 k-points, bands at 6 k-points): 27 s on 16 vCPUs (Intel Xeon).", "HSE06 single point (42 atoms, 12 k-points): 15 s on 16 vCPUs (AMD EPYC).", "HSE06+SOC single point (42 atoms, 12 k-points): 2.2 min on 16 vCPUs (Intel Xeon).", "Together these used 47 vCPU-minutes."]}}